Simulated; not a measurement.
{"formula": "C7H8N2O2", "space_group": "Cc", "property": "effective masses", "method": {"name": "r²SCAN+rVV10 without spin–orbit coupling or phonons, as the bare bands' conductivity masses, averaged over each edge's carriers at 300 K", "program": "The DFT code and BoltzTraP2 26.3.1", "known_error": "We have no test on crystals of molecules or on bands as narrow as its electrons', whose masses depend strongly on the functional, and whose real carriers often hop as small polarons."}, "notes": ["A carrier's mass is the harmonic mean over directions.", "The distance to the next band is the least at one k-point, among the states within 0.1 eV of the edge.", "Values are capped at 50 mₑ. A heavier mass is only rough, and the interpolation's noise can make it far too light.", "Coordinates of k are in the reciprocal axes of the conventional cell.", "The remaining notes are on the crystal's structure and ground state.", "In a crystal of molecules, the gap in r²SCAN+rVV10 was typically 35 to 45% narrower than by G₀W₀ in our tests."], "values": {"electron_mass_mₑ": 3.6, "electron_masses_by_direction_mₑ": {"at 10° from the normal to the bc plane": 1.3, "at 10° from c": 20, "along b": "over 50"}, "electron_density_of_states_mass_mₑ": 11, "effective_density_of_conduction_states_at_300_K_per_cm3": 8.5e+20, "conduction_bottom_at": "zone-boundary point k = (0.5, 0.5, 0)", "distance_to_the_next_conduction_band_eV": 0.0, "hole_mass_mₑ": 2.9, "hole_masses_by_direction_mₑ": {"at 6° from the normal to the bc plane": 1.1, "at 6° from c": 12, "along b": "over 50"}, "hole_density_of_states_mass_mₑ": 9.4, "effective_density_of_valence_states_at_300_K_per_cm3": 7.2e+20, "valence_top_at": "near k = (0.72, 0, −0.26)", "distance_to_the_next_valence_band_eV": 0.0}, "structure": {"cell": {"a": 10.573, "b": 11.379, "c": 7.262, "beta": 130.73}, "sites": [["C", "4a", 0, 0.0065, 0], ["C", "4a", 0.026, 0.1146, 0.5061], ["C", "4a", 0.1253, 0.0868, 0.0703], ["C", "4a", 0.1745, 0.1542, 0.5778], ["C", "4a", 0.2755, 0.0487, 0.1432], ["C", "4a", 0.3014, 0.0744, 0.6457], ["C", "4a", 0.4098, 0.1328, 0.2162], ["H", "4a", 0.0399, 0.4385, 0.263], ["H", "4a", 0.1034, 0.18, 0.0667], ["H", "4a", 0.1968, 0.2477, 0.5837], ["H", "4a", 0.3683, 0.2231, 0.1964], ["H", "4a", 0.4466, 0.1206, 0.1075], ["H", "4a", 0.4292, 0.325, 0.9563], ["H", "4a", 0.4538, 0.2009, 0.6868], ["H", "4a", 0.5232, 0.1192, 0.4058], ["O", "4a", 0.2354, 0.4742, 0.8573], ["O", "4a", 0.3232, 0.3456, 0.4247], ["N", "4a", 0.3464, 0.453, 0.4245], ["N", "4a", 0.4464, 0.1154, 0.7165]], "relaxed_in": "r²SCAN+rVV10", "starting_structure": "a measured one from the Crystallography Open Database"}, "ground_state": {"method": "r²SCAN+rVV10", "program": "dft", "energy_above_hull_meV_per_atom": 315, "magnetic_order": "none"}, "notes_on_the_results": {"notes": ["The conduction band comes within 0.02 eV of its bottom at a point near k = (0.72, 0, −0.26) too.", "Electrons, whose edge lies at the zone-boundary point k = (0.5, 0.5, 0): 1.29 mₑ at 10° from the normal to the bc plane, 19.8 at 10° from c and 78 along b, with a harmonic mean of 3.58. Their band comes within 0.02 eV of that edge at a point near k = (0.72, 0, −0.26), where the gap counts as direct. Their density-of-states mass, with all bands and valleys, is 10.5 mₑ. At the edge's own wavevector, the next band lies 0.19 eV higher. Among the states within 0.1 eV of the edge, that vertical distance falls to zero.", "Holes, whose edge lies at a point near k = (0.72, 0, −0.26): 1.06 mₑ at 6° from the normal to the bc plane, 12.5 at 6° from c and 79 along b, with a harmonic mean of 2.89. Their density-of-states mass, with all bands and valleys, is 9.40 mₑ. At the edge's own wavevector, the next band lies 0.15 eV lower. Among the states within 0.1 eV of the edge, that vertical distance falls to zero.", "The remaining notes are on the crystal's structure and ground state.", "Its volume ends 9% smaller than in the measured structure from which it began. The calculation leaves out thermal and zero-point expansion."]}, "run_times": {"this_property": ["r²SCAN+rVV10 single point with band energies, 7 runs (38 atoms, 32 k-points): from 9 s (bands at 1 k-point) to 98 s (bands at 320 k-points) on 16 vCPUs (Intel Xeon), summing to 5.1 min.", "BoltzTraP2, band interpolation and Boltzmann transport (38 atoms, 4 bands, 713 irreducible k-points): 20 s on 4 vCPUs (AMD EPYC).", "Together these used 83 vCPU-minutes."]}}